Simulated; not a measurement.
{"formula": "La4RhAu3", "space_group": "Pmm2", "property": "plasma frequency and Fermi velocity", "method": {"name": "r²SCAN", "program": "The DFT code and BoltzTraP2 26.3.1", "known_error": "In our tests on 28 metals, its plasma frequencies missed the measured ones by 13% in the median and were mostly too high, most of all in the magnets Fe and FeSn, at 1.7 and 2.6 times the measured."}, "notes": ["BoltzTraP2 interpolated the bands from 440 irreducible k-points. The sums over the Fermi surface are at 300 K, without spin–orbit coupling. The plasma frequency is Drude's, unscreened. All electrons are taken to have one mean free path λ, which isn't calculated. Correlations that make electrons heavier are left out."], "values": {"plasma_frequency_eV": 3.65, "rms_fermi_velocity_1e5_m_per_s": 4.44, "resistivity_times_mean_free_path_1e-16_ohm_m2": 17.3, "lowest_plasma_frequency_eV": 2.7, "highest_plasma_frequency_eV": 4.12, "resistivity_times_mean_free_path_along_best_axis_1e-16_ohm_m2": 13.6, "resistivity_times_mean_free_path_along_worst_axis_1e-16_ohm_m2": 28.9}, "structure": {"cell": {"a": 4.055, "b": 4.793, "c": 11.032}, "sites": [["La", "1a", 0, 0, 0], ["La", "1b", 0, 0.5, 0.2916], ["La", "1c", 0.5, 0, 0.5377], ["La", "1d", 0.5, 0.5, 0.7963], ["Rh", "1a", 0, 0, 0.761], ["Au", "1b", 0, 0.5, 0.578], ["Au", "1c", 0.5, 0, 0.2458], ["Au", "1d", 0.5, 0.5, 0.0734]], "relaxed_in": "r²SCAN", "starting_structure": "a calculated one from the Alexandria database"}, "ground_state": {"method": "r²SCAN", "program": "dft", "energy_above_hull_meV_per_atom": 4, "magnetic_order": "none"}, "notes_on_the_results": {"notes": ["The plasma frequency is 4.12 eV along b, 3.95 along a and 2.70 along c, with a root mean square of 3.65. On their own k-mesh, these sums have 0.69 states per eV and atom at the Fermi level.", "The resistivity times λ is 13.6 × 10⁻¹⁶ Ω m² along b, 15.4 along a and 28.9 along c, with a harmonic mean of 17.3."]}, "run_times": {"this_property": ["r²SCAN single point with band energies (8 atoms, 210 k-points, bands at 72 k-points): 46 s on 4 vCPUs (AMD EPYC).", "r²SCAN single point with band energies, 4 runs (8 atoms, 210 k-points): from 22 s (bands at 180 k-points) to 49 s (bands at 320 k-points) on 16 vCPUs (AMD EPYC), summing to 2.4 min.", "BoltzTraP2, band interpolation and Boltzmann transport, 3 runs (8 atoms, 7 bands): from 4 s (72 irreducible k-points) to 5 s (440 irreducible k-points) on 4 vCPUs (AMD EPYC), summing to 13 s.", "Together these used 42 vCPU-minutes."]}}